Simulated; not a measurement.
{"formula": "Y2Zr2S7", "space_group": "Imm2", "property": "spin–orbit splittings at the band edges", "method": {"name": "r²SCAN with spin–orbit coupling", "program": "dft", "known_error": "In our tests on 11 semiconductors with no atom heavier than tellurium, r²SCAN's split-off energies were typically 5% under the measured ones (in Carrier and Wei, arXiv:cond-mat/0403409), while its gaps are usually too narrow, and its spin splittings have had only one test against measurement (Sakano et al., arXiv:1205.3005)."}, "notes": ["The bands, and so the gap, were made self-consistent with spin–orbit coupling, with no atom moved.", "Coordinates of k are in the reciprocal axes of the conventional cell."], "caution": "Some of these results are doubtful; see the notes after them.", "structure": {"cell": {"a": 3.802, "b": 13.736, "c": 8.365}, "sites": [["Y", "4d", 0, 0.2325, 0], ["Zr", "2a", 0, 0, 0.2576], ["Zr", "2b", 0, 0.5, 0.204], ["S", "2a", 0, 0, 0.926], ["S", "4d", 0, 0.1035, 0.5236], ["S", "4d", 0, 0.319, 0.2962], ["S", "4d", 0, 0.3725, 0.7082]], "relaxed_in": "r²SCAN", "starting_structure": "a calculated one from the Alexandria database"}, "values": {"r²SCAN_gap_without_the_coupling_eV": 0.16, "r²SCAN_gap_with_the_coupling_eV": 0.15, "valence_top_at": "Γ", "conduction_bottom_at": "zone-boundary point k = (0, 1, 0)", "valence_spin_splitting_meV": 0, "valence_spin_splitting_coefficient_α_eV_Å": 0.07, "conduction_spin_splitting_meV": 0, "conduction_spin_splitting_coefficient_α_eV_Å": "under 0.05"}, "ground_state": {"method": "r²SCAN", "program": "dft", "energy_above_hull_meV_per_atom": 85, "magnetic_order": "none"}, "notes_on_the_results": {"notes": ["r²SCAN's gap with the coupling, 0.15 eV, is well under HSE06's with spin–orbit coupling, 0.58, which can make the spin splittings many times too large.", "Without the coupling, neither edge is a threefold level that lies clear of the other bands, so no split-off energy is given.", "Spins at the valence edge: the band's two branches lie within 1 meV of each other. Near Γ they part by 2αk, with a linear coefficient α of 0.07 eV Å along [0 1 0] and next to nothing across it. The spins keep mostly to one axis, along [1 0 0]. Their component along it makes up 93% of their squared length, with each direction of k weighted by its splitting squared. Rashba's pattern makes up 76% of the spins' squared length, with the same weights.", "Spins at the conduction edge: the band's two branches lie within 1 meV of each other. Near the zone-boundary point k = (0, 1, 0) they have no splitting that is linear in k, or one with a coefficient under 0.05 eV Å. The fit gives about 0.038, which is too small to be resolved here.", "The remaining notes are on the crystal's structure and ground state.", "In r²SCAN, a gap as narrow as this crystal's is often half the real one, or less."]}, "run_times": {"this_property": ["r²SCAN+SOC single point with band energies (11 atoms, 80 k-points, with a search for the band edges over many further k-points): 28 s on 16 vCPUs (AMD EPYC)."]}}